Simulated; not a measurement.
{"formula": "SrAg(CO3)2", "space_group": "C2/c", "property": "magnetic ground state among collinear orders", "method": {"name": "r²SCAN", "program": "dft", "known_error": "On insulators without a U in our tests, it told rightly whether a magnet has a net moment or is an antiferromagnet in 124 of 135, missed measured ordered moments by 0.4 μB on average, and gave an order to 9 of 22 that really have none. Its competing phases and elements may have used one too. Put on one zero, their energies agreed within 0.13 meV per atom in nine of ten, but about one magnetic run in fifty ended in another state."}, "notes": ["The moments are spins alone, and a site's is that within a sphere whose radius is about 0.4 of its atom's shortest bond.", "A label such as O2 counts that element's sites, in the structure's order."], "caution": "Some of these results are doubtful; see the notes after them.", "structure": {"cell": {"a": 7.885, "b": 10.71, "c": 6.929, "beta": 111.9}, "sites": [["Ag", "4e", 0, 0.1122, 0.25], ["Sr", "4e", 0, 0.5885, 0.25], ["C", "8f", 0.2487, 0.3484, 0.2832], ["O", "8f", 0.1243, 0.3987, 0.1281], ["O", "8f", 0.1477, 0.076, 0.5754], ["O", "8f", 0.2281, 0.2694, 0.7013]], "relaxed_in": "r²SCAN", "starting_structure": "a calculated one from the Alexandria database"}, "values": {"magnetic_order": "antiferromagnetic", "kind_of_order_is_decided_in_this_method": true, "net_moment_μB_per_formula_unit": 0.0, "site_moments_μB": {"Ag": [0.29, -0.29], "O2": [0.08, -0.08]}, "list_of_orders": [{"order": "the ground state's order (spins opposed in all of the Ag–Ag pairs at 4.21 Å, all at 5.11 Å and none at 6.66 Å)", "energy_meV_per_magnetic_atom": -37}, {"order": "spins opposed in all of the Ag–Ag pairs at 4.21 Å, half at 5.11 Å and half at 6.66 Å", "energy_meV_per_magnetic_atom": -31}, {"order": "spins opposed in half of the Ag–Ag pairs at 4.21 Å, all at 5.11 Å and half at 6.66 Å", "energy_meV_per_magnetic_atom": -27}, {"order": "spins opposed in all of the Ag–Ag pairs at 4.21 Å, none at 5.11 Å and all at 6.66 Å", "energy_meV_per_magnetic_atom": -24}, {"order": "parallel spins", "energy_meV_per_magnetic_atom": 0}]}, "ground_state": {"method": "r²SCAN", "program": "dft", "energy_above_hull_meV_per_atom": 69}, "notes_on_the_results": {"notes": ["By their coarse meshes of k-points, the list's energies can be several meV off.", "Started from a learned potential's guess instead, DFT relaxes the crystal into another form, with space group C2/c and 13.14 Å³ per atom, which is 36 meV per atom lower, and which the energy above the hull doesn't count. That form is antiferromagnetic, with moments of up to 0.37 μB within atomic spheres.", "Spins are opposed in all of the Ag–Ag pairs at 4.22 Å and in all at 5.11 Å. The spins form alternating (001) layers, 3.2 Å apart.", "This is the lowest state found from 11 collinear starts. The list's distances and energies, per Ag, are from rougher runs with fewer k-points, on the structure relaxed from parallel spins. With the two compared states relaxed and with the full k-points, this state lies 39 meV per Ag below parallel spins. The list leaves out further states, from −20 up. In the list, the state at 0 is a metal.", "In r²SCAN, a gap as narrow as this crystal's is often half the real one, or less."]}}